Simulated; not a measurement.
{"material": "V₃Pt on ZnO(0001)", "family": "contacts to zinc oxide and gallium oxide", "design": {"semiconductor": "ZnO", "face": "(0001)", "contact": "V3Pt"}, "name": "V₃Pt on ZnO(0001)", "semiconductor": "ZnO", "semiconductor_face": "(0001)", "contact": "V3Pt", "contact_structure": "relaxed from COD 1538794", "contact_space_group": "Pm-3n", "spin": "none, so any magnetic order is left out", "terminating_element": null, "segregated_element": null, "method": "Periodic cells of alternating semiconductor and contact, each with two interfaces and its own orientation of the contact, which takes the strain. The learned potential PET-MAD chose each cell's endings and arrangement. Our DFT code then relaxed all but the semiconductor's middle in r²SCAN (PAW, 480 eV). A barrier joins r²SCAN's Fermi level to the bulk's HSE06 band edges through the electrostatic potential in that middle, with spin–orbit coupling in the valence edge. It is the named face's, and the interface energy is the mean of that face's and the opposite one's. The interface energy is against the bulk semiconductor and the strained contact, whose strain energy is the learned potential's, at the chemical potentials given, which are in the middle of any range that is left free, and against the pure element for any added atoms. That with no reservoir has each cell at the potentials that favour it least, of those that the two crystals allow. A relaxation has settled once its forces are under 0.12 eV/Å and the next step promises under 0.03 eV, or once they are under 0.35 eV/Å and two steps have gained under 0.03 eV.", "check_against_measurements": {"summary": "This method failed its comparison with measurements on such contacts. Against published electron barriers of 28 contacts on ZnO and β-Ga₂O₃, it was 0.57 eV off (root mean square), and 0.28 eV too low on average. The difference between two contacts was 0.75 eV off, which is worse than the 0.25 eV of predicting none, as it makes barriers vary with the metal far more than measured ones do. Compounds and interface energies are unchecked. That comparison came before the search was made to favour stoichiometric faces, and a rerun of most of its cases was still worse than predicting none. The calculated gaps of ZnO and β-Ga₂O₃ are only 2.50 and 4.19 eV, against a measured 3.35 (as quoted in Allen's thesis, University of Canterbury, 2008) and 4.88 (as quoted by Mock et al., Physical Review B 96, 245205, 2017), so hole barriers are probably too low. So these values are this method's, and aren't known to be a real contact's.", "properties": {}}, "notes": ["on this polar face the barrier is rough, as the potential's slope in the semiconductor's middle is followed in a straight line to the face", "every interface is clean and at 0 K; the search lets the outer 3 to 4 Å of each crystal mix, which for a reactive metal can take up most or all of the contact, as that may be only 11 Å thick", "the search is short and can miss the lowest arrangement, and the barriers have no image lowering or band bending", "the k-mesh is shifted to leave out the zone's centre, so states at a band's very edge aren't sampled; a negative barrier means that the Fermi level lies in the band, and its size is rough", "VASP supplied the band edges' small steps from the k-mesh to the true extrema, and the spin–orbit shift", "in choosing the cells, any more or less O than a stoichiometric face has was priced at whichever end of the semiconductor's range of chemical potentials favours it least", "the search could add or remove outer atoms, so the element that meets the contact needn't be the one that usually ends this face"], "caution": "Some of these results are doubtful; see the notes after them.", "electron_barrier_eV": -0.96, "hole_barrier_eV": 3.46, "hse06_band_gap_eV": 2.5, "interface_energy_J_per_m2": -0.05, "interface_energy_with_no_reservoir_J_per_m2": 1.68, "values_are": "means over the cells", "cells_without_a_result": 0, "barrier_standard_error_eV": 0.27, "barrier_standard_error_is": "from the 0.27 eV by which such a contact's cells usually scatter", "chemical_potentials_against_the_elements_eV": {"Zn": -1.64, "O": -1.64, "V": -0.32, "Pt": -0.97}, "cells": [{"contact_face": "(111)", "contact_strains_percent": [-4.2, -4.2], "area_angstrom2": 36.3, "formula": "O35Pt8V28Zn31", "electron_barrier_eV": -0.96, "hole_barrier_eV": 3.46, "interface_energy_J_per_m2": -0.05, "rough_electron_barrier_at_the_opposite_face_eV": 0.73, "depth_of_the_deepest_atom_whose_bonding_differs_from_the_bulks_angstrom": 5.6, "k_mesh": [6, 6, 1], "largest_force_eV_per_angstrom": 0.099, "relaxation_settled": true, "thickest_mixed_layer_angstrom": 0.5, "contact_atoms": 36, "contact_atoms_over_3.6_angstrom_from_the_semiconductors": 17, "structure_from_the_learned_potential": {"lattice_angstrom": [[6.478, 0.0, 0.0], [-3.239, 5.61, 0.0], [1.975, -1.373, 34.933]], "species": ["V", "V", "V", "Pt", "V", "V", "V", "Pt", "O", "V", "V", "V", "O", "O", "O", "Zn", "Zn", "Zn", "O", "O", "O", "O", "Zn", "Zn", "Zn", "Zn", "O", "O", "O", "O", "Zn", "Zn", "Zn", "Zn", "O", "O", "O", "O", "Zn", "Zn", "Zn", "Zn", "O", "O", "O", "O", "Zn", "Zn", "Zn", "Zn", "O", "O", "O", "O", "Zn", "Zn", "Zn", "Zn", "O", "O", "O", "O", "Zn", "Zn", "Zn", "Zn", "Zn", "Zn", "Zn", "O", "O", "O", "Zn", "O", "V", "O", "O", "O", "V", "V", "V", "Pt", "V", "V", "V", "Pt", "V", "V", "V", "Pt", "V", "V", "V", "Pt", "V", "V", "V", "Pt", "V", "V", "V", "Pt"], "cartesian_positions_angstrom": [[2.139, -0.129, -15.098], [3.036, 4.136, -15.087], [-0.186, 1.225, -15.086], [3.83, 1.747, -14.402], [1.403, 2.226, -13.678], [-1.019, 3.581, -13.684], [1.37, 5.017, -13.665], [0.583, -0.135, -12.837], [0.586, 3.601, -12.591], [3.052, 0.402, -12.204], [3.009, 3.086, -12.165], [-1.113, 1.777, -12.153], [3.284, -0.152, -10.508], [2.376, 2.992, -10.521], [-1.07, 2.58, -10.542], [-1.97, 4.839, -10.335], [0.636, 3.436, -9.673], [3.744, 1.68, -9.813], [-1.738, 4.685, -8.361], [1.518, 4.559, -8.154], [3.376, 1.796, -7.96], [0.122, 1.998, -8.137], [3.12, 5.672, -7.676], [-0.081, 5.494, -7.503], [1.77, 2.754, -7.355], [-1.508, 2.879, -7.478], [-0.03, 0.012, -5.648], [4.876, 2.833, -5.522], [-0.034, 5.579, -5.538], [1.653, 2.794, -5.428], [1.619, 4.69, -4.909], [3.288, 1.836, -4.896], [-1.681, 4.701, -4.9], [0.004, 1.853, -4.908], [1.619, 4.675, -2.929], [3.239, 1.87, -2.929], [-1.619, 4.675, -2.929], [0.0, 1.87, -2.929], [0.0, 0.0, -2.296], [4.858, 2.805, -2.296], [0.0, 5.61, -2.296], [1.619, 2.805, -2.296], [0.0, 0.0, -0.316], [4.858, 2.805, -0.316], [0.0, 5.61, -0.316], [1.619, 2.805, -0.316], [1.619, 4.675, 0.316], [3.239, 1.87, 0.316], [-1.619, 4.675, 0.316], [0.0, 1.87, 0.316], [1.619, 4.675, 2.296], [3.239, 1.87, 2.296], [-1.619, 4.675, 2.296], [0.0, 1.87, 2.296], [0.0, 0.0, 2.929], [4.858, 2.805, 2.929], [0.0, 5.61, 2.929], [1.619, 2.805, 2.929], [0.051, 0.036, 4.975], [4.84, 2.775, 4.919], [-0.035, 5.584, 4.952], [1.613, 2.826, 4.886], [1.65, 4.708, 5.193], [3.201, 1.864, 5.537], [-1.632, 4.618, 5.739], [-0.026, 1.904, 5.759], [-1.894, 3.17, 7.785], [-0.575, 5.497, 7.976], [1.066, 2.771, 7.752], [2.929, 1.905, 7.51], [-1.687, 1.987, 9.367], [1.189, 4.594, 8.837], [-0.671, 0.336, 9.198], [1.269, 0.473, 9.328], [2.583, 2.058, 10.285], [3.57, 3.689, 10.615], [0.748, 2.608, 10.583], [3.204, 0.369, 10.732], [-1.196, 2.7, 10.988], [0.935, 4.418, 10.918], [-1.764, 5.236, 11.022], [-0.69, 0.39, 12.125], [3.316, 3.51, 12.573], [1.069, 2.267, 12.524], [3.285, 0.932, 12.594], [-0.66, 4.113, 13.263], [1.721, 4.561, 14.062], [0.967, 0.353, 14.068], [-1.485, 1.818, 14.084], [2.55, 2.243, 14.803], [-2.253, 4.122, 15.45], [0.115, 5.477, 15.474], [0.105, 2.744, 15.468], [-0.679, 0.371, 16.196], [4.148, 2.24, 16.944], [1.757, 0.864, 16.951], [1.77, 3.626, 16.954], [-0.683, 4.112, 17.649], [4.21, 0.377, 18.375], [0.117, 1.744, 18.366], [-3.13, 4.605, 18.377], [2.558, 2.242, 19.099]]}, "structure_relaxed_in_r2scan": {"lattice_angstrom": [[6.478, 0.0, 0.0], [-3.239, 5.61, 0.0], [1.992, -1.396, 34.877]], "species": ["V", "V", "V", "Pt", "V", "V", "V", "Pt", "O", "V", "V", "V", "O", "O", "O", "Zn", "Zn", "Zn", "O", "O", "O", "O", "Zn", "Zn", "Zn", "Zn", "O", "O", "O", "O", "Zn", "Zn", "Zn", "Zn", "O", "O", "O", "O", "Zn", "Zn", "Zn", "Zn", "O", "O", "O", "O", "Zn", "Zn", "Zn", "Zn", "O", "O", "O", "O", "Zn", "Zn", "Zn", "Zn", "O", "O", "O", "O", "Zn", "Zn", "Zn", "Zn", "Zn", "Zn", "Zn", "O", "O", "O", "Zn", "O", "V", "O", "O", "O", "V", "V", "V", "Pt", "V", "V", "V", "Pt", "V", "V", "V", "Pt", "V", "V", "V", "Pt", "V", "V", "V", "Pt", "V", "V", "V", "Pt"], "cartesian_positions_angstrom": [[2.252, -0.152, -15.046], [3.111, 4.109, -15.062], [-0.173, 1.221, -15.056], [3.884, 1.768, -14.389], [1.434, 2.143, -13.705], [-0.896, 3.569, -13.55], [1.427, 5.016, -13.61], [0.638, -0.154, -12.84], [0.862, 3.558, -12.537], [3.081, 0.481, -12.159], [2.895, 3.143, -12.112], [-1.099, 1.723, -12.144], [3.267, -0.158, -10.479], [2.431, 3.091, -10.396], [-1.044, 2.594, -10.539], [-1.968, 4.787, -10.374], [0.63, 3.475, -9.676], [3.761, 1.693, -9.814], [-1.756, 4.684, -8.36], [1.502, 4.567, -8.099], [3.384, 1.79, -7.944], [0.12, 1.997, -8.097], [3.104, 5.678, -7.695], [-0.109, 5.501, -7.506], [1.779, 2.753, -7.36], [-1.512, 2.882, -7.479], [-0.039, 0.015, -5.637], [4.874, 2.838, -5.51], [-0.046, 5.582, -5.525], [1.655, 2.794, -5.419], [1.609, 4.692, -4.924], [3.288, 1.838, -4.904], [-1.693, 4.706, -4.905], [0.004, 1.857, -4.922], [1.619, 4.675, -2.929], [3.239, 1.87, -2.929], [-1.619, 4.675, -2.929], [0.0, 1.87, -2.929], [0.0, 0.0, -2.296], [4.858, 2.805, -2.296], [0.0, 5.61, -2.296], [1.619, 2.805, -2.296], [0.0, 0.0, -0.316], [4.858, 2.805, -0.316], [0.0, 5.61, -0.316], [1.619, 2.805, -0.316], [1.619, 4.675, 0.316], [3.239, 1.87, 0.316], [-1.619, 4.675, 0.316], [0.0, 1.87, 0.316], [1.619, 4.675, 2.296], [3.239, 1.87, 2.296], [-1.619, 4.675, 2.296], [0.0, 1.87, 2.296], [0.0, 0.0, 2.929], [4.858, 2.805, 2.929], [0.0, 5.61, 2.929], [1.619, 2.805, 2.929], [0.039, 0.031, 4.962], [4.813, 2.792, 4.905], [-0.032, 5.615, 4.912], [1.551, 2.835, 4.896], [1.631, 4.719, 5.2], [3.164, 1.883, 5.529], [-1.615, 4.643, 5.768], [-0.059, 1.886, 5.769], [-1.627, 2.911, 7.682], [-0.561, 5.419, 7.936], [1.107, 2.699, 7.811], [2.969, 1.957, 7.507], [-1.679, 1.888, 9.361], [1.224, 4.504, 8.831], [-0.609, 0.231, 9.331], [1.362, 0.399, 9.283], [2.726, 2.033, 10.222], [3.736, 3.663, 10.572], [0.831, 2.542, 10.532], [3.279, 0.324, 10.722], [-1.13, 2.6, 10.99], [0.975, 4.346, 10.913], [-1.682, 5.239, 11.027], [-0.62, 0.319, 12.105], [3.445, 3.439, 12.515], [1.13, 2.242, 12.483], [3.376, 0.884, 12.576], [-0.58, 4.067, 13.279], [1.829, 4.527, 14.058], [1.041, 0.312, 14.032], [-1.39, 1.78, 14.063], [2.633, 2.203, 14.775], [-2.185, 4.073, 15.478], [0.202, 5.458, 15.454], [0.216, 2.681, 15.455], [-0.601, 0.335, 16.181], [4.242, 2.216, 16.906], [1.845, 0.816, 16.922], [1.825, 3.592, 16.933], [-0.597, 4.071, 17.63], [4.269, 0.342, 18.346], [0.2, 1.724, 18.366], [-3.048, 4.575, 18.372], [2.642, 2.2, 19.072]]}}], "notes_on_the_results": {"notes": ["in cell 1 one or more of the contact's atoms have at least four O neighbours, as in their oxide, which the mixed layer's thickness can miss; the barrier is that of this reacted interface", "in cell 1 the two interfaces together hold much more O than the semiconductor's formula gives, as the search could add and remove atoms; a real contact with less O to draw on could have another barrier", "at electron barriers under 0.37 eV the Fermi level is inside r²SCAN's own conduction band, whose electrons may hold the barrier up", "a negative interface energy may mean that the two crystals gain by reacting, or may come from where a free chemical potential was put in its range. The barrier is that of the arrangements found, and another search could give a different one", "the search could add or remove atoms at the chemical potentials given, as if from a reservoir, and the interface energy includes what that gained; had the two crystals been their only source, with pure elements left over, the same cells would give 1.68 J/m², or less if those elements reacted in turn"]}, "run_times": ["structure search with the learned potential PET-MAD (102 atoms): 639 s on 16 vCPUs (AMD EPYC).", "r²SCAN relaxation in our DFT code (102 atoms): 124 s on 16 vCPUs (AMD EPYC).", "r²SCAN single point in our DFT code (102 atoms): 658 s on 16 vCPUs (Intel Xeon)."]}